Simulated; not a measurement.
{"formula": "BaPt2Cu", "space_group": "R3m", "property": "optical response and colour of a metal", "method": {"name": "r²SCAN", "program": "dft", "known_error": "In our tests on 21 metals, its reflectance near 633 nm missed the measured one by 4 percentage points in the median, but by 19 to 28 in copper, TiN and AuAl₂, and in an earlier test by 38 in VN."}, "notes": ["The spectrum is that of independent particles, without local fields or spin–orbit coupling. The free electrons' damping isn't calculated, but taken as 0.1 eV. The transitions between bands are smeared by 0.1 eV, and their lifetimes, which would smooth peaks and dips, are left out.", "A reflectance is a flat surface's at normal incidence, and the colour is that of its mirror reflection in daylight. They and ε are means over polarisations. The film is free-standing and has that mean ε, and the sunlight is AM1.5G. The sphere is far smaller than the wavelength, and a value for a range is a mean over photon energy.", "r²SCAN puts the filled d bands of Cu too high, so any transitions from them begin too low, in a true metal by some tenths of an eV.", "The lowest plasmon is taken as the first energy at which ε₁ rises through zero with an ε₂ under 2, or under 5 if that zero is sharp. The strongest peak of energy loss can lie far higher. Over 8 eV ε₁ often grazes zero, so the plasmon can be many eV wide, and another zero could have counted. Its energy hasn't been tested against measurement."], "values": {"unscreened_plasma_energy_of_free_electrons_eV": 4.25, "least_unscreened_plasma_energy_over_polarisations_eV": 2.51, "polarisation_of_plasmon_and_onset": "across c", "lowest_plasmon_eV": 20.79, "interband_onset_eV": null, "reflectance_percent": {"450 nm": 44, "550 nm": 48, "633 nm": 47, "650 nm": 46}, "permittivity_at_633_nm": {"ε1": 0.5, "ε2": 12}, "interband_ε2": {"0.5 eV": 33, "0.75 eV": 15, "1 eV": 14, "1.25 eV": 12, "1.5 eV": 13, "2 eV": 12, "3 eV": 7.3, "5 eV": 5.7}, "colour_CIELAB": {"L*": 74, "a*": -1, "b*": 3, "C*": 3}, "sunlight_absorbed_by_an_opaque_piece_percent": 50, "daylight_through_a_10_nm_film_percent": 40, "width_of_hyperbolic_range_eV": 0.05, "absorption_of_a_small_sphere_in_water_um2_per_um3": {"400 to 700 nm": 17, "700 to 1350 nm": 5.6}, "mean_interband_ε2_from_800_to_2500_nm": 15}, "structure": {"cell": {"a": 4.477, "c": 16.171}, "sites": [["Ba", "3a", 0, 0, 0], ["Pt", "3a", 0, 0, 0.1864], ["Pt", "3a", 0, 0, 0.5055], ["Cu", "3a", 0, 0, 0.8184]], "relaxed_in": "r²SCAN", "starting_structure": "a calculated one from the Alexandria database"}, "ground_state": {"method": "r²SCAN", "program": "dft", "energy_above_hull_meV_per_atom": 101, "magnetic_order": "none"}, "notes_on_the_results": {"notes": ["The free electrons' plasma energy is 4.25 eV (4.9 across c and 2.5 along c). The plasmon is given for light polarised across c, where the crystal conducts best. That polarisation's ε₁ first rises through zero at 6.43 eV, but with an ε₂ of 2.4 that is too damped to count as a plasmon. With such a loss a zero counts only if its width is under a fifth of its energy, and this one's width is 2.58 eV. The lowest zero that is sharp, or has little loss, is the plasmon at 20.79 eV. By axis, the lowest plasmons are: none under 8 eV (a zero at 6.43 eV is too damped) across c and 0.79 eV along c.", "For light polarised across c, the ε₂ of the transitions between bands is already over 1 at 0.3 eV, the lowest energy that is looked at, so no onset is given. A clear window, in which it stays under 1 just above the plasmon, is looked for only where the plasmon lies under 5 eV.", "At 633 nm, by axis, ε is −4.1 + 17i across c and 9.6 + 3.2i along c. Depending on the polarisation, it reflects 56% across c and 28% along c, a contrast of 28 points.", "Between 0.5 and 5 eV, a small sphere of it in water absorbs with its most prominent peak at 0.70 eV, where its cross-section for each volume is 11 μm² per μm³ and ε is −3.1 + 2.2i for the polarisation that absorbs most. By 5 eV that cross-section has risen further, to 100. The sphere's plasmon needs ε₁ near −3.5 and a small ε₂.", "From 0.86 eV to 0.91 eV the crystal is hyperbolic: ε₁ is negative for one polarisation and positive for another, and in both larger in size than ε₂. The loss matters least at 0.87 eV, where ε is −27 + 25i across c and 2.0 + 1.6i along c. Its lower end is set by the positive ε₁, and just beyond it ε is 1.5 + 1.6i along c. Its upper end is set by the negative ε₁, and just beyond it ε is −24 + 24i across c."]}, "run_times": {"this_property": ["r²SCAN single point with independent-particle optics (4 atoms, 675 k-points, 76 bands, k·p interpolation between the k-points): 54 s on 4 vCPUs (AMD EPYC)."]}}